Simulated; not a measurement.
{"material": "P4/mmm TiAlN₂(001) [rock salt (100)] on Cmcm CaTi₂O₄(001)", "family": "joints between two conductors", "design": {"substrate": "CaTi2O4", "film": "TiAlN2", "fit": 1}, "method": "One abrupt interface between two stoichiometric slabs in vacuum, at 0 K, with the film strained to the substrate. Indices are on the axes of each space group's standard setting. Each crystal was relaxed beforehand in r²SCAN+rVV10 in VASP. The learned potential PET-MAD ranked its faces and endings, and with D3 chose the arrangement, and but for magnetic metals and some other magnets set the film's thinning and inner displacements and each slab's far face, which DFT holds as they are. r²SCAN+rVV10 in our DFT code (PAW, 480 eV, dipole correction) relaxed up to 6 Å on each side of the interface, and the same atoms of each slab alone, for up to three pairs of endings. The values are those of the pair with the highest work of separation less the cost of its two cuts, which is the potential's less what the bare slabs gain in DFT.", "check_against_measurements": {"summary": "The works were compared with published values for 30 pairs. The 6 pairs of solid elements, whose values rest on estimated surface energies, were 0.27 J/m² off (root mean square), but the 24 of a metal on a carbide, nitride or boride, mostly measured as liquid drops and then raised by 28% (the median by which the solid metals' calculated surface energies exceed their liquids' measured surface tensions), were 1.3 J/m² too high on average, and their differences hardly beat predicting none (1.15 against 1.26 J/m²). The work functions of 41 faces, nearly all of elements, were 0.31 eV off, and 0.11 eV too low on average. Works between other compounds, and the distance, are unchecked. About a fifth of the library was added after this comparison: most of its magnets, ordered alloys and semimetals, every crystal of over 24 atoms, and those with Pr, Nd or a noble gas.", "properties": {"work of separation": {"bar": "missed, with an error in a change of 1.18 J/m², against a bar of 0.45 and 1.44 for predicting no change", "least_change_taken_as_resolved": "1.45 J/m²"}, "contact potential": {"bar": "missed, with an error in a change of 0.41 eV, against a bar of 0.30 and 0.82 for predicting no change", "least_change_taken_as_resolved": "0.45 eV"}}}, "warnings": ["Under this face, TiAlN₂'s ordered cell has planes with unlike shares of Al and Ti, where a random alloy's are alike. So its bare levels and the values belong to this ordering and ending, and needn't be the alloy's.", "TiAlN₂ is a small ordered cell, which stands for a crystal whose mixed atoms are usually disordered.", "Nothing tests how far the two crystals would react in time, or whether this interface could be grown. Other faces, endings or oxygen contents can give very different values."], "substrate": {"formula": "CaTi2O4", "space_group": "Cmcm", "lattice_lengths_A": [3.07, 9.7, 10.027], "face": "(001)", "cells_in_the_ending": 1, "outer_planes_before_relaxing": "O, Ti at 0.4 Å, O at 1.1 Å, Ti at 1.7 Å", "on_the_relaxed_bare_face": "each element's outermost atom lies at a depth of 0.0 Å for O, 0.6 Å for Ti and 3.6 Å for Ca", "bare_work_function_eV": 2.86}, "film": {"formula": "TiAlN2", "space_group": "P4/mmm", "lattice_lengths_A": [2.923, 2.923, 4.207], "face": "(001)", "cells_in_the_ending": 1, "outer_planes_before_relaxing": "AlN, TiN at 2.1 Å", "on_the_relaxed_bare_face": "each element's outermost atom lies at a depth of 0.0 Å for N, 0.1 Å for Al and 2.1 Å for Ti", "note": "The lattice lengths are the unstrained crystal's, and the bare levels the strained film's.", "bare_work_function_eV": 2.73}, "fit": "5 cells of TiAlN₂(001) on 3 of CaTi₂O₄(001), with [2-10] along [310], in 44.7 Å² and 123 atoms; the film is strained by +4.9% and −0.4% in the plane and −1.2% along its normal", "values": {"work_of_separation_J_per_m2": 2.27, "shortest_distance_across_A": 1.8, "contact_potential_eV": -0.13}, "standard_errors": {"work_of_separation_J_per_m2": 0.01, "contact_potential_eV": 0.49, "shortest_distance_across_A": 0.08}, "definitions": {"work_of_separation_J_per_m2": "The energy to part the interface into two relaxed slabs, with the film still strained.", "shortest_distance_across_A": "The shortest distance between an atom of the substrate and one of the film.", "contact_potential_eV": "The film's work function less the substrate's, on the bare faces that join.", "standard_errors": "Rough allowances for tied endings, a field in a slab, charge in r²SCAN's bands or a semimetal's gap on the k-mesh. They aren't statistical, and leave out the method's own error."}, "search": ["the learned potential PET-MAD, with D3's dispersion, relaxed 32 placings of 4 pairs of endings, and has a work of separation of 2.22 J/m² for this one", "CaTi₂O₄ ends, before relaxing and in one cell of its face, in O, Ti at 0.4 Å, O at 1.1 Å, Ti at 1.7 Å", "TiAlN₂ ends, before relaxing and in one cell of its face, in AlN, TiN at 2.1 Å", "TiAlN₂'s indices are on its ordered cell's axes, and its (001) is the (100) face of its parent rock salt"], "other_endings": ["in the same DFT with TiAlN₂ ending in TiN, AlN at 2.1 Å, which ranks 0.02 J/m² behind: contact potential −1.12 eV and work of separation 2.25 J/m², with a bare work function of 1.75 eV for TiAlN₂ and Ti–O nearest across (its joined cell's furthest atom, of Ti, moved 0.38 Å)", "in the same DFT with CaTi₂O₄ ending in CaO, O at 1.4 Å, Ti at 1.9 Å, O at 2.5 Å, which ranks 0.53 J/m² behind: contact potential +0.05 eV and work of separation 1.71 J/m², with a bare work function of 2.68 eV for CaTi₂O₄ and Al–O nearest across (its joined cell's furthest atom, of Al, moved 0.94 Å; less sure, for the start of a reaction or of mixing)", "another pair of endings ties with the first, in this ranking or in the potential's alone, so its values could have come first"], "bonding": "shortest distance across 1.80 Å (Al–O, the film's atom first); contacts within 1.17 times their covalent radii and 0.7 Å of both atoms' shortest: Al–O 6.7 per nm² at 1.80–1.85 Å, N–Ti 6.7 per nm² at 2.16–2.64 Å, Al–Ti 4.5 per nm² at 2.72–2.86 Å", "structure": {"cell_A": [[4.605, 4.85, 0.0], [-4.605, 4.85, 0.0], [0.0, 0.0, 40.32]], "symbols": "Ca O O Ti O Ti O Ca O O Ti O Ti O Ca O O Ti O Ti O Ca O O Ti O Ti O Ca O O Ti O Ti O Ca O O Ti O Ti O Ca O O Ti O Ti O Ca O O Ti O Ti O Ca O O Ti O Ti O Ti N Al N Ti N Al N Ti N Al N Ti N Al N Ti N Al N Ti N Al N Ti N Al N Ti N Al N Ti N Al N Ti N Al N Ti N Al N Ti N Al N Ti N Al N Ti N Al N Ti N Al N", "substrate_atoms": 63, "positions_from_the_learned_potential_A": [[1.54, 5.9, 7.42], [-3.07, 4.35, 7.39], [0.0, 7.09, 8.66], [-3.07, 3.65, 9.1], [-1.53, 4.85, 9.8], [0.0, 6.06, 10.44], [1.54, 7.44, 10.84], [-0.0, 8.53, 12.27], [0.0, 5.44, 12.27], [1.54, 7.44, 13.7], [0.0, 6.05, 14.13], [-1.54, 4.85, 14.78], [-3.07, 3.65, 15.42], [0.0, 7.11, 15.85], [1.55, 6.0, 17.31], [-3.08, 4.32, 17.21], [0.03, 7.16, 18.73], [-3.08, 3.69, 19.08], [-1.52, 4.96, 19.54], [0.0, 6.03, 20.35], [-2.85, 3.03, 20.83], [-1.53, 5.9, 7.42], [3.07, 4.35, 7.39], [1.54, 2.24, 8.66], [3.07, 3.65, 9.1], [-4.6, 4.85, 9.8], [-3.07, 6.06, 10.44], [-1.53, 7.44, 10.84], [1.54, 3.68, 12.27], [-3.07, 5.44, 12.27], [-1.54, 7.44, 13.7], [-3.07, 6.05, 14.13], [0.0, 0.0, 14.78], [3.07, 3.65, 15.42], [1.54, 2.26, 15.85], [-1.53, 6.05, 17.3], [3.07, 4.22, 17.28], [1.52, 2.27, 18.7], [3.04, 3.66, 19.21], [4.51, 4.91, 19.7], [-3.15, 6.01, 20.36], [-1.59, 7.19, 20.85], [0.0, 1.05, 7.42], [0.0, 4.35, 7.39], [-1.53, 2.24, 8.66], [0.0, 3.65, 9.1], [1.54, 4.85, 9.8], [3.07, 6.06, 10.44], [0.0, 2.59, 10.84], [-1.54, 3.68, 12.27], [3.07, 5.44, 12.27], [0.0, 2.59, 13.7], [3.07, 6.05, 14.13], [1.54, 4.85, 14.78], [0.0, 3.65, 15.42], [-1.54, 2.26, 15.85], [-0.02, 1.17, 17.3], [0.0, 4.27, 17.23], [-1.55, 2.32, 18.7], [0.01, 3.68, 19.11], [1.55, 4.93, 19.58], [2.94, 6.23, 20.5], [0.07, 2.63, 20.8], [-1.61, 1.81, 32.89], [-2.53, 3.75, 32.93], [-2.53, 3.75, 30.91], [-1.61, 1.81, 30.91], [-1.6, 1.81, 28.86], [-2.53, 3.75, 28.86], [-2.51, 3.75, 26.8], [-1.6, 1.82, 26.8], [-1.59, 1.83, 24.71], [-2.52, 3.75, 24.75], [-2.64, 3.72, 22.54], [-1.56, 1.65, 22.67], [-3.45, 5.69, 32.89], [0.23, 2.78, 32.93], [0.24, 2.78, 30.91], [-3.45, 5.69, 30.91], [-3.45, 5.69, 28.86], [0.24, 2.78, 28.86], [0.23, 2.78, 26.8], [-3.44, 5.69, 26.8], [-3.42, 5.69, 24.72], [0.23, 2.78, 24.74], [0.22, 2.91, 22.59], [-3.4, 5.62, 22.53], [2.08, 3.75, 32.89], [1.15, 5.69, 32.93], [1.16, 5.69, 30.91], [2.08, 3.75, 30.91], [2.08, 3.75, 28.86], [1.16, 5.69, 28.86], [1.16, 5.69, 26.81], [2.07, 3.75, 26.83], [2.05, 3.75, 24.79], [1.15, 5.69, 24.8], [1.21, 5.59, 22.73], [2.06, 3.77, 22.81], [0.23, 7.63, 32.89], [3.92, 4.72, 32.93], [3.92, 4.72, 30.91], [0.24, 7.63, 30.91], [0.24, 7.63, 28.86], [3.92, 4.72, 28.86], [3.93, 4.73, 26.81], [0.24, 7.63, 26.83], [0.26, 7.61, 24.76], [3.93, 4.73, 24.82], [3.91, 4.67, 22.83], [0.17, 7.73, 22.82], [-0.69, 4.72, 32.89], [-1.61, 6.66, 32.93], [-1.6, 6.66, 30.91], [-0.69, 4.72, 30.91], [-0.68, 4.72, 28.86], [-1.6, 6.66, 28.86], [-1.61, 6.65, 26.81], [-0.69, 4.72, 26.8], [-0.71, 4.73, 24.7], [-1.61, 6.66, 24.78], [-1.58, 6.82, 22.69], [-0.67, 4.77, 22.62]], "relaxed_positions_A": [[1.54, 5.9, 7.42], [-3.07, 4.35, 7.39], [0.0, 7.09, 8.66], [-3.07, 3.65, 9.1], [-1.53, 4.85, 9.8], [0.0, 6.06, 10.44], [1.54, 7.44, 10.84], [0.0, 8.53, 12.27], [0.0, 5.44, 12.27], [1.54, 7.44, 13.7], [0.0, 6.05, 14.13], [-1.54, 4.85, 14.78], [-3.07, 3.65, 15.42], [0.0, 7.11, 15.85], [1.55, 6.02, 17.32], [-3.08, 4.31, 17.22], [0.01, 7.17, 18.74], [-3.11, 3.72, 19.1], [-1.5, 4.96, 19.55], [0.04, 6.04, 20.38], [-2.84, 3.03, 20.86], [-1.53, 5.9, 7.42], [3.07, 4.35, 7.39], [1.54, 2.24, 8.66], [3.07, 3.65, 9.1], [-4.6, 4.85, 9.8], [-3.07, 6.06, 10.44], [-1.53, 7.44, 10.84], [1.54, 3.68, 12.27], [-3.07, 5.44, 12.27], [-1.54, 7.44, 13.7], [-3.07, 6.05, 14.13], [0.0, 0.0, 14.78], [3.07, 3.65, 15.42], [1.54, 2.26, 15.85], [-1.53, 6.04, 17.3], [3.07, 4.23, 17.29], [1.52, 2.26, 18.7], [3.05, 3.63, 19.19], [4.47, 4.92, 19.73], [-3.13, 6.0, 20.34], [-1.56, 7.18, 20.85], [0.0, 1.05, 7.42], [0.0, 4.35, 7.39], [-1.53, 2.24, 8.66], [0.0, 3.65, 9.1], [1.54, 4.85, 9.8], [3.07, 6.06, 10.44], [0.0, 2.59, 10.84], [-1.54, 3.68, 12.27], [3.07, 5.44, 12.27], [0.0, 2.59, 13.7], [3.07, 6.05, 14.13], [1.54, 4.85, 14.78], [0.0, 3.65, 15.42], [-1.54, 2.26, 15.85], [-0.03, 1.18, 17.31], [0.01, 4.26, 17.24], [-1.55, 2.33, 18.72], [-0.0, 3.68, 19.11], [1.57, 4.93, 19.6], [2.88, 6.25, 20.54], [0.05, 2.62, 20.8], [-1.6, 1.84, 32.94], [-2.52, 3.78, 32.97], [-2.52, 3.78, 30.95], [-1.6, 1.84, 30.95], [-1.6, 1.84, 28.9], [-2.52, 3.78, 28.9], [-2.51, 3.78, 26.84], [-1.59, 1.85, 26.83], [-1.55, 1.9, 24.71], [-2.53, 3.77, 24.77], [-2.66, 3.76, 22.54], [-1.54, 1.64, 22.68], [-3.44, 5.72, 32.94], [0.24, 2.81, 32.97], [0.24, 2.81, 30.95], [-3.44, 5.72, 30.95], [-3.44, 5.72, 28.9], [0.24, 2.81, 28.9], [0.23, 2.81, 26.84], [-3.43, 5.72, 26.83], [-3.39, 5.71, 24.72], [0.24, 2.81, 24.77], [0.22, 2.97, 22.56], [-3.37, 5.62, 22.52], [2.08, 3.78, 32.94], [1.16, 5.72, 32.97], [1.16, 5.72, 30.95], [2.08, 3.78, 30.95], [2.09, 3.78, 28.9], [1.16, 5.72, 28.9], [1.16, 5.72, 26.82], [2.07, 3.78, 26.86], [2.04, 3.74, 24.81], [1.17, 5.72, 24.8], [1.23, 5.59, 22.78], [2.06, 3.79, 22.81], [0.24, 7.66, 32.94], [3.92, 4.75, 32.97], [3.93, 4.75, 30.95], [0.24, 7.66, 30.95], [0.24, 7.66, 28.9], [3.93, 4.75, 28.9], [3.94, 4.77, 26.82], [0.25, 7.65, 26.86], [0.27, 7.64, 24.78], [3.93, 4.75, 24.84], [3.93, 4.7, 22.87], [0.17, 7.77, 22.84], [-0.68, 4.75, 32.94], [-1.6, 6.69, 32.97], [-1.6, 6.69, 30.95], [-0.68, 4.75, 30.95], [-0.68, 4.75, 28.9], [-1.6, 6.69, 28.9], [-1.6, 6.67, 26.84], [-0.69, 4.75, 26.83], [-0.73, 4.75, 24.7], [-1.59, 6.7, 24.79], [-1.58, 6.87, 22.67], [-0.64, 4.8, 22.6]], "largest_force_eV_per_A": 0.02}, "run_times": ["structure search with the learned potential PET-MAD and D3 (123 atoms): 168 s on 16 vCPUs (AMD EPYC).", "r²SCAN+rVV10 relaxation of a slab in our DFT code, 4 runs (63 to 123 atoms): 364 to 2,925 s each on 16 vCPUs (AMD EPYC).", "r²SCAN+rVV10 single point of a slab in our DFT code, 4 runs (63 to 123 atoms): 137 to 1,522 s each on 16 vCPUs (AMD EPYC, Intel Xeon).", "r²SCAN+rVV10 relaxation of a slab in our DFT code, 3 runs (60 to 123 atoms): 49 to 236 s each on 16 vCPUs (AMD EPYC, Intel Xeon).", "r²SCAN+rVV10 single point of a slab in our DFT code, 3 runs (60 to 123 atoms): 45 to 205 s each on 16 vCPUs (AMD EPYC)."]}